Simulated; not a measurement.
{"formula": "Ba3AgIn", "space_group": "Cmcm", "property": "Bader charges", "method": {"name": "r²SCAN+rVV10, with Bader's analysis of the density", "program": "our DFT code", "known_error": "In our tests on over 100 crystals, our DFT code's and VASP's mean charges of an element differed by 0.01 e in the median, and by about 0.3 e at most, in perchlorates, where our DFT code's match a calculation with all the electrons."}, "notes": ["Sites are numbered by element in the order of the structure's list, and are given only where an element's atoms differ by 0.05 e or more.", "A Bader charge is not an oxidation state: in a salt it's usually smaller, and in an alloy it also counts how the atoms share the space.", "Our own script averages the atoms' charges, and gives any maximum of the density on a bond between two like atoms of a non-metal or metalloid to those atoms."], "caution": "Some of these results are doubtful; see the notes after them.", "structure": {"cell": {"a": 5.962, "b": 23.367, "c": 5.941}, "sites": [["Ba", "4c", 0, 0.0785, 0.25], ["Ba", "4c", 0, 0.2494, 0.25], ["Ba", "4c", 0, 0.4184, 0.25], ["Ag", "4c", 0, 0.6634, 0.25], ["In", "4c", 0, 0.8403, 0.25]], "relaxed_in": "r²SCAN+rVV10", "starting_structure": "a calculated one from the Alexandria database"}, "values": {"mean_charges_e": null}, "ground_state": {"method": "r²SCAN+rVV10", "program": "our DFT code", "energy_above_hull_meV_per_atom": 53, "magnetic_order": "antiferromagnetic"}, "notes_on_the_results": {"notes": ["A run for this analysis departs from the ground state's: a moment differs by 0.16 μB. So one of the two isn't converged, or they are in different states. For that reason its figures, which follow, don't count as the crystal's values.", "Bader charges, in e, as each element's mean: Ba +0.91, Ag −1.22 and In −1.53.", "Where an element's atoms differ, their charges by site are: Ba1 +0.87, Ba2 +1.12 and Ba3 +0.76.", "The atoms' regions have mean volumes, in Å³, of: Ba 38.4, Ag 42.1 and In 49.6.", "The remaining notes are on the crystal's structure and ground state.", "Only some starts reach its moments, and DFT often gives such a metal moments that the real one lacks, so this one's may not be real."]}, "run_times": {"this_property": ["Our DFT code, r²SCAN+rVV10 single point with Bader charges, 2 runs (20 atoms, 140 k-points, spin-polarised): 3.7 to 4.0 min each on 16 vCPUs."]}}